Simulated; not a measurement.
{"formula": "Ni4PdPt4", "space_group": "I4/mmm", "property": "band gap", "method": {"name": "HSE06, without phonons or spin–orbit coupling", "program": "dft", "known_error": "In our tests HSE06 closed several narrow gaps, of up to 0.3 eV, and an optical one of 0.75 eV. A zero can also be false where the real crystal has a lower symmetry."}, "notes": ["The remaining notes are on the crystal's structure and ground state.", "r²SCAN can give a metal moments that are too large, or that the real one lacks, and can choose the wrong order."], "values": {"band_gap_eV": 0.0}, "structure": {"cell": {"a": 8.077, "c": 3.696}, "sites": [["Ni", "8h", 0.3301, 0.3301, 0], ["Pd", "2a", 0, 0, 0], ["Pt", "8i", 0.3247, 0, 0]], "relaxed_in": "r²SCAN", "starting_structure": "a calculated one from the Alexandria database"}, "ground_state": {"method": "r²SCAN", "program": "dft", "energy_above_hull_meV_per_atom": 61, "band_gap_eV": 0.0, "band_gap_with_spin_orbit_eV": 0.0, "magnetic_order": "ferromagnetic"}, "notes_on_the_results": {"notes": ["Neither spin has a gap at the Fermi level in HSE06."]}, "run_times": {"this_property": ["HSE06 single point with band energies (9 atoms, 192 k-points, bands at 5 k-points, spin-polarised): 14 min on 16 vCPUs (AMD EPYC).", "HSE06 single point (9 atoms, 192 k-points, spin-polarised): 12 min on 16 vCPUs (AMD EPYC).", "Together these used 6.9 vCPU-hours."]}}